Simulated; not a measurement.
{"formula": "Ti6SiC4", "space_group": "Cmcm", "property": "optical response and colour of a metal", "method": {"name": "r²SCAN", "program": "dft", "known_error": "In our tests on 21 metals, its reflectance near 633 nm missed the measured one by 4 percentage points in the median, but by 19 to 28 in copper, TiN and AuAl₂, and in an earlier test by 38 in VN."}, "notes": ["The spectrum is that of independent particles, without local fields or spin–orbit coupling. The free electrons' damping isn't calculated, but taken as 0.1 eV. The transitions between bands are smeared by 0.1 eV, and their lifetimes, which would smooth peaks and dips, are left out.", "A reflectance is a flat surface's at normal incidence, and the colour is that of its mirror reflection in daylight. They and ε are means over polarisations. The film is free-standing and has that mean ε, and the sunlight is AM1.5G. The sphere is far smaller than the wavelength, and a value for a range is a mean over photon energy.", "The lowest plasmon is taken as the first energy at which ε₁ rises through zero with an ε₂ under 2, or under 5 if that zero is sharp. The strongest peak of energy loss can lie far higher. Over 8 eV ε₁ often grazes zero, so the plasmon can be many eV wide, and another zero could have counted. Its energy hasn't been tested against measurement."], "structure": {"cell": {"a": 3.111, "b": 10.301, "c": 16.178}, "sites": [["Ti", "4a", 0, 0, 0], ["Ti", "4c", 0, 0.1447, 0.25], ["Ti", "8f", 0, 0.274, 0.5781], ["Ti", "8f", 0, 0.4633, 0.1495], ["Si", "4c", 0, 0.8392, 0.25], ["C", "8f", 0, 0.0909, 0.1223], ["C", "8f", 0, 0.3612, 0.0403]], "relaxed_in": "r²SCAN", "starting_structure": "a calculated one from the Alexandria database"}, "values": {"unscreened_plasma_energy_of_free_electrons_eV": 2.98, "least_unscreened_plasma_energy_over_polarisations_eV": 2.18, "polarisation_of_plasmon_and_onset": "along a", "lowest_plasmon_eV": 21.54, "interband_onset_eV": null, "reflectance_percent": {"450 nm": 50, "550 nm": 49, "633 nm": 51, "650 nm": 50}, "permittivity_at_633_nm": {"ε1": 9.5, "ε2": 22}, "interband_ε2": {"0.5 eV": 38, "0.75 eV": 33, "1 eV": 25, "1.25 eV": 21, "1.5 eV": 18, "2 eV": 22, "3 eV": 16, "5 eV": 10}, "colour_CIELAB": {"L*": 76, "a*": 2, "b*": -1, "C*": 2}, "sunlight_absorbed_by_an_opaque_piece_percent": 49, "daylight_through_a_10_nm_film_percent": 22, "width_of_hyperbolic_range_eV": 0.0, "absorption_of_a_small_sphere_in_water_um2_per_um3": {"400 to 700 nm": 12, "700 to 1350 nm": 5.3}, "mean_interband_ε2_from_800_to_2500_nm": 26}, "ground_state": {"method": "r²SCAN", "program": "dft", "energy_above_hull_meV_per_atom": 3, "magnetic_order": "none"}, "notes_on_the_results": {"notes": ["The free electrons' plasma energy is 2.98 eV (3.8 along a, 2.8 along b and 2.2 along c). The plasmon is given for light polarised along a, where the crystal conducts best. That polarisation's ε₁ first rises through zero at 1.02 eV, but with an ε₂ of 24 that is too damped to count as a plasmon. The lowest zero that is sharp, or has little loss, is the plasmon at 21.54 eV.", "Up to 8 eV, the mean ε₂ of the transitions between bands has a local peak of 22 at 2.0 eV. For light polarised along a, the ε₂ of the transitions between bands is already over 1 at 0.3 eV, the lowest energy that is looked at, so no onset is given. A clear window, in which it stays under 1 just above the plasmon, is looked for only where the plasmon lies under 5 eV.", "At 633 nm, depending on the polarisation, it reflects 49% along a, 50% along b and 53% along c, a contrast of 3 points by the unrounded values.", "The absorption of a small sphere of it in water has no strong, clear peak between 0.5 and 5 eV, but rises to 46 μm² per μm³ by 5 eV. The sphere's plasmon needs ε₁ near −3.5 and a small ε₂.", "From 4.87 eV to 5.79 eV, ε₁ is negative for one polarisation and positive for another, and that is the widest of several such stretches. But to count as hyperbolic it has to be larger in size than ε₂ in both, and no such range is 0.05 eV wide. Within that stretch it comes nearest at 5.40 eV, where ε is 0.83 + 8.9i along a, −0.62 + 9.6i along b and 0.33 + 9.9i along c."]}, "run_times": {"this_property": ["r²SCAN single point with independent-particle optics (22 atoms, 300 k-points, 144 empty bands): 17 min on 16 vCPUs (AMD EPYC)."]}}